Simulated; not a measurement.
{"formula": "Sr2MgAsP", "space_group": "Cmc2_1", "property": "refractive index and optical absorption", "method": {"name": "r²SCAN+rVV10 by independent particles, moved to HSE06's gap, without excitons, local fields, phonons or spin–orbit coupling", "program": "dft", "known_error": "In our tests on 54 crystals with direct gaps over 1.2 eV, it missed the refractive index measured below the gap by 3% on average, while Abbe numbers were about a quarter too high, and absorption near the edge was often only half the measured."}, "notes": ["The onsets share the error of HSE06's gap. In our tests on 150 semiconductors to which it gave 1 to 4 eV, HSE06 missed the measured gap by 0.3 eV on average, and was up to about 1 eV too narrow in ionic ones.", "Coordinates of k are in the reciprocal axes of the conventional cell.", "The remaining notes are on the crystal's structure and ground state.", "The gap in r²SCAN+rVV10 is typically 20 to 30% too narrow, by our tests."], "caution": "Some of these results are doubtful; see the notes after them.", "values": {"refractive_index_at_long_wavelengths": 2.7, "electronic_permittivity": 7.3, "refractive_index_at_589_nm": 3.16, "refractive_index_at_589_nm_by_polarisation": {"along a": 3.1, "along b": 3.13, "along c": 3.26}, "birefringence_at_long_wavelengths": 0.044, "birefringence_at_589_nm": 0.159, "abbe_number": null, "onset_of_direct_absorption_at_1_per_μm_eV": 1.99, "onset_above_band_gap_eV": 0.18, "onset_of_direct_absorption_at_10_per_μm_eV": 2.76, "direct_absorption_at_589_nm_per_μm": 1.3, "efficiency_of_an_ideal_solar_cell_0.5_μm_thick_by_direct_absorption_percent": 19.4}, "structure": {"cell": {"a": 4.363, "b": 16.485, "c": 7.674}, "sites": [["Sr", "4a", 0, 0.0396, 0], ["Sr", "4a", 0, 0.2067, 0.3433], ["Mg", "4a", 0, 0.4039, 0.1506], ["As", "4a", 0, 0.4388, 0.7984], ["P", "4a", 0, 0.1701, 0.7307]], "relaxed_in": "r²SCAN+rVV10", "starting_structure": "a calculated one from the Open Quantum Materials Database"}, "ground_state": {"method": "r²SCAN+rVV10", "program": "dft", "energy_above_hull_meV_per_atom": 0, "magnetic_order": "none"}, "notes_on_the_results": {"notes": ["Every transition is moved up by 0.26 eV, which makes the least direct gap 1.95 eV, as in HSE06. The band gap in HSE06 is 1.81 eV, and without phonons nothing is absorbed between the two.", "The transition across r²SCAN+rVV10's least direct gap, at the zone-boundary point k = (0, 1, 0), is weak: its Kane energy 2|p|²/m is 0.71 eV, as a mean over polarisations (2.1 along a, 0.00 along b and 0.00 along c). The first transition at that point whose mean Kane energy is 1 eV or more lies 0.89 eV higher.", "Some polarisation reaches 1 per μm at 1.95 eV, and at 2.20 eV all of them do, a spread of 0.25 eV. By axis, it is first reached at 1.95 eV along a, 2.20 eV along b and 2.14 eV along c.", "Up to 9 eV, the mean ε₂, smoothed, has a peak of 12 at 4.5 eV.", "Light of 589 nm lies above the direct gap, so the index there is the real part of a complex one, which we haven't tested and which can change fast with the wavelength. The mean index rises by 0.4232 from 656 to 486 nm, for an Abbe number of 5.1, which doesn't count, since the crystal absorbs at or near those wavelengths.", "Sunlight (AM1.5G) offers 19.4 mA/cm² above the band gap of 1.81 eV, of which a film 500 nm thick on a mirror, with no reflection at its front, absorbs 14.0 by direct transitions. With only the radiative loss of a perfect absorber with that gap, a film's efficiency would be 19.4%."]}, "run_times": {"this_property": ["HSE06 single point (10 atoms, 48 k-points): 21 s on 16 vCPUs (AMD EPYC).", "r²SCAN+rVV10 single point with independent-particle optics, 2 runs (10 atoms, 60 k-points): 27 s (1 k-point for the optics, 39 empty bands) and 3.3 min (70 empty bands) on 4 vCPUs (AMD EPYC).", "Together these used 21 vCPU-minutes."]}}